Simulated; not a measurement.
{"material": "amorphous P₀.₉Hf₀.₁O₂.₄₅ on Ge", "family": "amorphous insulators on silicon, germanium and other cubic channels", "design": {"channel": "Ge", "host": "P", "guest": "Hf", "share": 0.1, "nitrogen": 0}, "what": "band alignment of amorphous P₀.₉Hf₀.₁O₂.₄₅ and Ge(001), as the mean of 10 stacks", "method": "A stack is periodic, with two abrupt interfaces on Ge(001), and has no native oxide, interlayer, hydrogen or fixed charge. The insulator has just enough extra anions to take the electrons of the faces' cut bonds. The insulator was melted and quenched between the faces by the learned potential PET-MAD, with every mass set to 25 u, under restraints that keep the channel whole, its back bonds free of anions, the anions apart and the film unpolarised. Then r²SCAN relaxed it for up to about eight steps at one k-point, with the channel's inner planes held, and lined up the two sides by the potentials at their atoms. The insulator's edges are medians over 6 cells of the glass alone, which PET-MAD quenched and r²SCAN relaxed. They are from PBE0 with 1/ε∞ of exact exchange, in one snapshot of PET-MAD's zero-point and 300 K vibrations. The channel's edges are HSE06's at r²SCAN's lattice, with the valence edge raised as spin–orbit coupling raises r²SCAN's. The code is our DFT code, but for the channel's lattice and spin–orbit shift and the glass's ε∞, which are VASP's. The optical permittivity is from r²SCAN in VASP.", "check_against_measurements": {"summary": "This method failed its check, against internal photoemission from one group on 12 channels and photoemission from seven groups on silicon. Between channels, a change in the insulator's conduction edge over the channel's valence edge was 0.68 eV off (root mean square), where 0.5 was allowed and predicting no change gives 0.70. A change of insulator was 0.69 eV off for electrons, against 0.64, and 0.87 for holes, against 0.92. Without silica, both were about twice as far off as predicting no change. Against internal photoemission, the conduction edges of insulators other than silica lay 0.5 eV too low on silicon, on average, and 0.5 eV too high on germanium. Barriers for holes were 0.7 eV too high on average, and Al₂O₃'s and HfO₂'s on silicon 0.9 to 2.3 eV too high. Nine of the alloy channels weren't compared, SiGe among them. The channel's gap, which the barrier for electrons subtracts, is unchecked, as are the density, the permittivity and the bonds.", "properties": {}}, "caveats": ["The potential feels no long-range field, and it sets where the ions near the interface end up, and so the interface's dipole. Melting eight pairs again in r²SCAN moved their mean barriers by up to 0.7 eV, and the standard errors leave that out.", "A stack has a gap if r²SCAN gives it over 0.3 eV at its one k-point. The others are averaged in, and the mean is unsound if they are the majority.", "By our own rule, a cell is partly crystallised if its cations' strongest Bragg peak is over half a perfect crystal's. Glassy ones have 0.15 to 0.4 of it, and some lie between.", "The hybrid's gaps of these glasses can miss those of real films by about 2 eV either way. Silica's is 9.9 eV against a measured 8.9 (Afanas'ev and Stesmans, 2000)."], "percent_of_stacks_with_a_gap": 20.0, "channel_gap_ev": 0.618, "values": {"electron_barrier_ev": null, "hole_barrier_ev": null, "insulator_gap_ev": 9.157, "density_g_cm3": 2.386, "optical_permittivity": 2.108}, "standard_errors_of_sampling": {"electron_barrier_ev": 0.234, "hole_barrier_ev": 0.273, "insulator_gap_ev": 0.209, "density_g_cm3": 0.095, "optical_permittivity": 0.059}, "standard_deviation_between_stacks_ev": 0.672, "with_the_glass_edges_from": {"r2scan": {"electron_barrier_ev": null, "hole_barrier_ev": null}, "hse06": {"electron_barrier_ev": null, "hole_barrier_ev": null}, "dielectric_dependent_pbe0_at_rest": {"electron_barrier_ev": null, "hole_barrier_ev": null}}, "partly_crystallised_but_counted_with_the_rest": {"stacks": "0 of 10", "cells_of_the_glass": "0 of 6"}, "definitions": "The barrier for holes is the channel's valence edge less the insulator's, and that for electrons is the insulator's conduction edge less the channel's. By our own rule, the glass's valence edge passes over one filled level for every 20 anions, which in oxides usually puts it 0.2 to 0.7 eV under the highest, and with nitrogen can put it further. Its conduction edge passes over up to as many empty levels that are spread over fewer than ten atoms.", "notes_on_the_results": {"why_null": "Most of this design's stacks have no gap, so charge can cross their interfaces and pin the line-up. The mean barriers are left null, as are those of each stack with no gap."}, "run_times": ["r²SCAN and HSE06 on the channel's crystal in our DFT code (8 atoms): 44 s on 16 vCPUs (Intel Xeon).", "melt, quench and vibrations of the glass with PET-MAD, 6 runs (107 atoms): 2,508 to 2,619 s each on 4 vCPUs (AMD EPYC).", "r²SCAN relaxation of the glass in our DFT code, 6 runs (107 atoms): 429 to 899 s each on 16 vCPUs (AMD EPYC, Intel Xeon).", "levels of the glass in our DFT code, once with HSE06 and twice with dielectric-dependent PBE0, 6 runs (107 atoms): 278 to 500 s each on 16 vCPUs (AMD EPYC, Intel Xeon).", "melt and quench of the insulator on the channel with PET-MAD, 10 runs (242 atoms): 1,237 to 1,481 s each on 16 vCPUs (AMD EPYC).", "r²SCAN relaxation of the stack in our DFT code, 10 runs (242 atoms): 450 to 1,274 s each on 16 vCPUs (AMD EPYC, Intel Xeon)."]}